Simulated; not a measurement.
{"formula": "YFe4P12", "space_group": "Im-3", "property": "electric field gradients and quadrupole couplings", "method": {"name": "r²SCAN", "program": "dft", "known_error": "In our tests on 74 crystals, 83 quadrupole couplings of various elements lay typically 10% from the measured ones, and within 25% four times in five, though small ones can be far off."}, "notes": ["The gradients are for atoms at rest. Vzz is the tensor's principal value of largest size.", "The remaining notes are on the crystal's structure and ground state.", "r²SCAN puts the magnetic metals Cr, Fe and Co too low in energy beside many of their compounds, so one that has been made can seem unstable, most of all where that element is among its competing phases."], "caution": "Some of these results are doubtful; see the notes after them.", "values": {"sites": {"Y": {"Vzz_1e21_V_per_m2": 0.0}, "Fe": {"Vzz_1e21_V_per_m2": 3.73, "asymmetry": 0.0, "Vzz_axis": "along ⟨111⟩"}, "P": {"Vzz_1e21_V_per_m2": -5.46, "asymmetry": 0.67}}}, "structure": {"cell": {"a": 7.757}, "sites": [["Y", "2a", 0, 0, 0], ["Fe", "8c", 0.25, 0.25, 0.25], ["P", "24g", 0, 0.1499, 0.3521]], "relaxed_in": "r²SCAN", "starting_structure": "a calculated one from the Materials Cloud three-dimensional crystals database, as copied in the data set Massive Atomic Diversity"}, "ground_state": {"method": "r²SCAN", "program": "dft", "energy_above_hull_meV_per_atom": 31, "magnetic_order": "none"}, "notes_on_the_results": {"notes": ["Among the atoms of Fe, Vzz lies along 4 different directions.", "By Löwdin's projections, Fe's d orbitals hold 7.12 electrons, and dxy + dx²−y² − (dxz + dyz)/2 − dz² is −0.01, with z along the axis of Vzz. These counts move charge from anions to cations, so they compare only between sites with like neighbours, and to about 0.03 electron. A positive imbalance makes Vzz more positive, but uneven p orbitals, which aren't counted, often outweigh it.", "At P, a coarser mesh of k-points may change the gradient by up to a quarter, or by 0.04 × 10²¹ V/m² where it is small."]}, "run_times": {"this_property": ["r²SCAN single point with electric field gradients (17 atoms, 864 k-points): 9 s on 16 vCPUs (AMD EPYC).", "r²SCAN single point with electric field gradients (17 atoms, 8×8×8 k-mesh): 16 s on 4 vCPUs (AMD EPYC).", "r²SCAN single point (17 atoms, 8×8×8 k-mesh): 29 s on 4 vCPUs (AMD EPYC).", "Together these used 5.4 vCPU-minutes."]}}